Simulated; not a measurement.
{"formula": "BaCa(CO3)2", "space_group": "P321", "property": "Seebeck coefficient against doping and temperature", "of": {"carriers": "holes"}, "method": {"name": "Boltzmann equation at a constant relaxation time, on HSE06's bands with spin–orbit coupling, as our own script fitted them to its levels and r²SCAN's", "program": "The DFT code and BoltzTraP2 26.3.1", "known_error": "In our only tests with gaps over 1 eV in r²SCAN, on three oxides and TiCoSb, whose gaps reach 2.2 eV, it fell short of all 14 measured coefficients, typically by a third."}, "notes": ["BoltzTraP2 interpolated the bands from 49 k-points that symmetry leaves distinct, and misses further points near the edges by about 1 meV.", "Each mass is that of one parabolic band with as many holes and the same conductivity or Seebeck coefficient.", "While one sign of carrier conducts, the coefficient depends on how the relaxation time changes with energy, and not on its length. The second set of values has scattering in proportion to the density of states, which in doped crystals missed measurements by more, nearly always falling short, and sometimes had the wrong sign.", "The highest power factor is sought among the dopings of 10¹⁷ to 10²¹ per cm³ that give the coefficient the carriers' own sign, and leave the Fermi level within 0.5 eV of the gap.", "Doping only moves the Fermi level in the static crystal's bands, which is crude at 10²¹ per cm³. Phonon drag and polarons are left out, and whether the crystal can be so doped or so heated isn't calculated.", "The remaining notes are on the crystal's structure and ground state.", "The gap in r²SCAN is typically 20 to 30% too narrow, by our tests."], "caution": "Some of these results are doubtful; see the notes after them.", "structure": {"cell": {"a": 8.69, "c": 6.125}, "sites": [["Ba", "3e", 0.3122, 0, 0], ["Ca", "3f", 0.6387, 0, 0.5], ["C", "2c", 0, 0, 0.2656], ["C", "2d", "1/3", "2/3", 0.1833], ["C", "2d", "1/3", "2/3", 0.6439], ["O", "6g", 0.0051, 0.8547, 0.2593], ["O", "6g", 0.1791, 0.6539, 0.1807], ["O", "6g", 0.1902, 0.5139, 0.6401]], "relaxed_in": "r²SCAN", "starting_structure": "a measured one from the Crystallography Open Database"}, "values": {"net_doping_per_cm3": [1e+18, 1e+19, 1e+20, 1e+21], "seebeck_coefficient_microvolt_per_K": {"300 K": [694, 496, 299, 121], "600 K": [756, 558, 360, 161], "900 K": [779, 581, 382, 180]}, "seebeck_coefficient_with_scattering_by_density_of_states_microvolt_per_K": {"300 K": [659, 461, 264, 88], "600 K": [725, 526, 328, 133], "900 K": [755, 556, 358, 158]}, "seebeck_coefficient_by_axis_microvolt_per_K": {"a": {"300 K": [694, 496, 299, 121], "600 K": [756, 558, 360, 161], "900 K": [779, 581, 382, 180]}, "c": {"300 K": [753, 555, 362, 159], "600 K": [814, 616, 417, 216], "900 K": [870, 672, 474, 279]}}, "conductivity_over_relaxation_time_1e18_per_ohm_m_s": {"300 K": [0.0091, 0.091, 0.9, 8.8], "600 K": [0.008, 0.08, 0.79, 7.4], "900 K": [0.0064, 0.064, 0.64, 5.8]}, "conductivity_over_relaxation_time_by_axis_1e18_per_ohm_m_s": {"a": {"300 K": [0.014, 0.14, 1.4, 13], "600 K": [0.012, 0.12, 1.2, 11], "900 K": [0.0096, 0.096, 0.95, 8.7]}, "c": {"300 K": [1.4e-05, 0.00014, 0.0014, 0.021], "600 K": [1.9e-05, 0.00019, 0.0019, 0.021], "900 K": [2.2e-05, 0.00022, 0.0022, 0.023]}}, "fermi_level_below_the_valence_band_top_eV": {"300 K": [-0.15, -0.09, -0.03, 0.06], "600 K": [-0.35, -0.23, -0.11, 0.03], "900 K": [-0.57, -0.39, -0.21, -0.01]}, "conductivity_mass_in_electron_masses": {"300 K": [3.1, 3.1, 3.1, 3.2], "600 K": [3.5, 3.5, 3.6, 3.8], "900 K": [4.4, 4.4, 4.4, 4.8]}, "seebeck_mass_in_electron_masses": {"300 K": [4.7, 4.7, 4.7, 4.6], "600 K": [3.8, 3.8, 3.8, 3.4], "900 K": [3.1, 3.0, 3.0, 2.7]}, "highest_power_factor_over_relaxation_time_1e10_W_per_m_K2_s": {"300 K": 13, "600 K": 20, "900 K": 19}, "doping_at_that_power_factor_per_cm3": {"300 K": 8e+20, "600 K": 8e+20, "900 K": 9e+20}, "seebeck_coefficient_at_that_power_factor_microvolt_per_K": {"300 K": 140, "600 K": 184, "900 K": 194}, "gap_of_these_bands_eV": 6.1}, "ground_state": {"method": "r²SCAN", "program": "dft", "energy_above_hull_meV_per_atom": 0, "magnetic_order": "none"}, "notes_on_the_results": {"notes": ["The bands are r²SCAN's, corrected by a fit to HSE06's own levels at 33 k-points. Near the edges the fit misses a point that is left out of it by about 1 meV, on average.", "The bands have a gap of 6.10 eV, against a gap of 4.79 eV in r²SCAN with spin–orbit coupling.", "Within 0.3 eV of their top, the valence bands have maxima at A (one valley) and at A (one valley, 0.07 eV lower). Valleys with a barrier of under 15 meV between them count as one.", "The values without an axis are for grains of all orientations side by side. It can conduct under 5% as well along c as it does at best, so the coefficient there is of little use."]}, "run_times": {"this_property": ["r²SCAN+SOC single point with band energies, 3 runs (30 atoms, 36 k-points): from 30 s (bands at 3 k-points) to 81 s (bands at 53 k-points) on 16 vCPUs (AMD EPYC), summing to 2.6 min.", "Gaussian-process model of a hybrid's correction to the bands, 3 runs: 1 to 2 s each on 4 vCPUs (AMD EPYC), summing to 5 s.", "HSE06+SOC single point with band energies, 3 runs (30 atoms, 9 k-points, light settings): from 3.3 min (bands at 9 k-points) to 4.4 min (bands at 12 k-points) on 32 vCPUs (AMD EPYC), summing to 11 min.", "BoltzTraP2, band interpolation and Boltzmann transport (30 atoms, 26 bands, 49 irreducible k-points): 6 s on 4 vCPUs (AMD EPYC).", "BoltzTraP2, band interpolation and search for valleys (30 atoms, 26 bands, 49 irreducible k-points): 2 s on 4 vCPUs (AMD EPYC).", "Together these used 6.8 vCPU-hours."]}}